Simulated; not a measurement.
{"formula": "Cu8SeS5", "space_group": "F-43m", "property": "electric field gradients and quadrupole couplings", "method": {"name": "r²SCAN", "program": "dft", "known_error": "In our tests on 74 crystals, 83 quadrupole couplings of various elements lay typically 10% from the measured ones, and within 25% four times in five, though small ones can be far off."}, "notes": ["The gradients are for atoms at rest. Vzz is the tensor's principal value of largest size. A coupling is the size of eQVzz/h, for the isotope's tabulated quadrupole moment Q (Stone, IAEA, INDC(NDS)-0833, 2021). A site's number counts its element's sites in the structure's order."], "caution": "Some of these results are doubtful; see the notes after them.", "values": {"sites": {"Cu1": {"Vzz_1e21_V_per_m2": -2.77, "asymmetry": 0.0, "Vzz_axis": "along ⟨111⟩ (towards a neighbouring S)", "isotope": "63Cu", "quadrupole_coupling_size_MHz": 14.7, "highest_NQR_line_MHz": 7.36}, "Cu2": {"Vzz_1e21_V_per_m2": -1.91, "asymmetry": 0.0, "Vzz_axis": "along ⟨111⟩ (towards a neighbouring Se)", "isotope": "63Cu", "quadrupole_coupling_size_MHz": 10.2, "highest_NQR_line_MHz": 5.08}, "Se": {"Vzz_1e21_V_per_m2": 0.0}, "S1": {"Vzz_1e21_V_per_m2": 0.0}, "S2": {"Vzz_1e21_V_per_m2": 6.67, "asymmetry": 0.0, "isotope": "33S", "quadrupole_coupling_size_MHz": 11.2, "highest_NQR_line_MHz": 5.6}}}, "structure": {"cell": {"a": 9.759}, "sites": [["Cu", "16e", 0.3826, 0.3826, 0.3826], ["Cu", "16e", 0.8604, 0.8604, 0.8604], ["Se", "4a", 0, 0, 0], ["S", "4c", 0.25, 0.25, 0.25], ["S", "16e", 0.6231, 0.6231, 0.6231]], "relaxed_in": "r²SCAN", "starting_structure": "a calculated one from the Alexandria database"}, "ground_state": {"method": "r²SCAN", "program": "dft", "energy_above_hull_meV_per_atom": 65, "magnetic_order": "none"}, "notes_on_the_results": {"notes": ["By Löwdin's projections, Cu1's d orbitals hold 9.69 electrons, and dxy + dx²−y² − (dxz + dyz)/2 − dz² is +0.07, with z along the axis of Vzz; Cu2's d orbitals hold 9.69 electrons, and dxy + dx²−y² − (dxz + dyz)/2 − dz² is +0.04, with z along the axis of Vzz. These counts move charge from anions to cations, so they compare only between sites with like neighbours, and to about 0.03 electron. A positive imbalance makes Vzz more positive, but uneven p orbitals, which aren't counted, often outweigh it.", "At S2, a coarser mesh of k-points may change the gradient by up to a quarter, or by 0.04 × 10²¹ V/m² where it is small."]}, "run_times": {"this_property": ["r²SCAN single point with electric field gradients, 2 runs (14 atoms): 15 s (7×7×7 k-mesh) and 24 s (9×9×9 k-mesh) on 4 vCPUs (AMD EPYC).", "r²SCAN single point (14 atoms, 7×7×7 k-mesh): 31 s on 4 vCPUs (Intel Xeon).", "Together these used 4.7 vCPU-minutes."]}}